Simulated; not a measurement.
{"formula": "MgVO(AsO4)", "space_group": "P2_12_12_1", "property": "effective masses", "method": {"name": "r²SCAN without spin–orbit coupling or phonons, as the bare bands' conductivity masses, averaged over each edge's carriers at 300 K", "program": "The DFT code and BoltzTraP2 26.3.1"}, "notes": ["A carrier's mass is the harmonic mean over directions.", "The distance to the next band is the least at one k-point, among the states within 0.1 eV of the edge.", "The masses are averaged over magnetic domains.", "The moments are held in their order, which a real crystal may have lost at 300 K. Another order, even of nearly the same energy, can halve or double a heavy mass.", "Values are capped at 50 mₑ. A heavier mass is only rough, and the interpolation's noise can make it far too light.", "The remaining notes are on the crystal's structure and ground state.", "r²SCAN can choose the wrong magnetic order, or give one to a crystal that really has none."], "caution": "Some of these results are doubtful; see the notes after them.", "values": {"electron_mass_mₑ": "over 50", "electron_masses_by_direction_mₑ": {"along c": "over 50", "along b": "over 50", "along a": "over 50"}, "electron_density_of_states_mass_mₑ": 24, "effective_density_of_conduction_states_at_300_K_per_cm3": 2.9e+21, "distance_to_the_next_conduction_band_of_its_spin_eV": 0.0, "hole_mass_mₑ": 28, "hole_masses_by_direction_mₑ": {"along a": 14, "along c": "over 50", "along b": "over 50"}, "hole_density_of_states_mass_mₑ": 13, "effective_density_of_valence_states_at_300_K_per_cm3": 1.1e+21, "distance_to_the_next_valence_band_of_its_spin_eV": 0.0}, "structure": {"cell": {"a": 6.031, "b": 8.139, "c": 8.254}, "sites": [["Mg", "4a", 0.1242, 0.162, 0.3217], ["V", "4a", 0.2417, 0.7566, 0.4915], ["As", "4a", -0.0014, 0.076, 0.6909], ["O", "4a", -0.0009, 0.1507, 0.1058], ["O", "4a", 0.011, 0.3824, 0.8862], ["O", "4a", 0.0256, 0.2109, 0.5403], ["O", "4a", 0.2381, 0.6257, 0.7112], ["O", "4a", 0.2207, 0.0649, 0.8196]], "relaxed_in": "r²SCAN", "starting_structure": "a calculated one from the Materials Project"}, "ground_state": {"method": "r²SCAN", "program": "dft", "energy_above_hull_meV_per_atom": 167, "magnetic_order": "antiferromagnetic"}, "notes_on_the_results": {"notes": ["Electrons: 110 mₑ along c, 510 along b and 640 along a, with a harmonic mean of 230. Their density-of-states mass, with all bands and valleys, is 23.8 mₑ. At the edge's own wavevector, the next band of its spin lies 0.04 eV higher. Among the states within 0.1 eV of the edge, that vertical distance falls to zero.", "Holes: 13.8 mₑ along a, 54 along c and 57 along b, with a harmonic mean of 27.6. Their density-of-states mass, with all bands and valleys, is 12.5 mₑ. At the edge's own wavevector, the next band of its spin lies 0.06 eV lower. Among the states within 0.1 eV of the edge, that vertical distance falls to zero.", "The gap of these bands, 0.86 eV, is well under HSE06's, 3.11, but HSE06 can overstate the gaps of such compounds, so either may be the nearer.", "The magnetic cell is twice as large as the crystal's primitive cell. That folds the bands, so the next band can be the same one, brought from another wavevector.", "The remaining notes are on the crystal's structure and ground state.", "In its magnetic order, a distortion shifts atoms by up to 0.03 Å, which is averaged out in the structure that is given.", "Without a U, the gap in r²SCAN of a compound with moments on an open d shell can be several times too narrow."], "on_the_method": {"known_error": "We have no test on magnets or on bands as narrow as its electrons' and holes', whose masses depend strongly on the functional, and whose real carriers often hop as small polarons."}}, "run_times": {"this_property": ["r²SCAN single point with band energies, 5 runs (64 atoms, 54 k-points, spin-polarised): from 82 s (bands at 1 k-point) to 12 min (bands at 320 k-points) on 16 vCPUs (AMD EPYC), summing to 31 min.", "BoltzTraP2, band interpolation and Boltzmann transport (64 atoms, 16 bands, 109 irreducible k-points): 4 s on 4 vCPUs (AMD EPYC).", "Together these used 8.2 vCPU-hours."]}}